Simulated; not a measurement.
{"formula": "CdGa4Bi4S", "space_group": "R3m", "property": "optical response and colour of a metal", "method": {"name": "r²SCAN+rVV10", "program": "dft", "known_error": "In our tests on 21 metals, its reflectance near 633 nm missed the measured one by 4 percentage points in the median, but by 19 to 28 in copper, TiN and AuAl₂, and in an earlier test by 38 in VN."}, "notes": ["The spectrum is that of independent particles, without local fields or spin–orbit coupling. The free electrons' damping isn't calculated, but taken as 0.1 eV. The transitions between bands are smeared by 0.1 eV, and their lifetimes, which would smooth peaks and dips, are left out.", "A reflectance is a flat surface's at normal incidence, and the colour is that of its mirror reflection in daylight. They and ε are means over polarisations. The film is free-standing and has that mean ε, and the sunlight is AM1.5G. The sphere is far smaller than the wavelength, and a value for a range is a mean over photon energy. The dip is the lowest clear local minimum from 390 to 750 nm, and its place is only rough."], "caution": "Some of these results are doubtful; see the notes after them.", "values": {"unscreened_plasma_energy_of_free_electrons_eV": null, "polarisation_of_plasmon_and_onset": "none, as they are those of the mean ε", "lowest_plasmon_eV": null, "interband_onset_eV": null, "reflectance_percent": {"450 nm": 39, "550 nm": 37, "633 nm": 44, "650 nm": 45}, "permittivity_at_633_nm": {"ε1": 6.5, "ε2": 15}, "dip_in_reflectance": {"wavelength_nm": 510, "reflectance_percent": 36}, "interband_ε2": {"0.5 eV": 5.4, "0.75 eV": 6.1, "1 eV": 8.7, "1.25 eV": 12, "1.5 eV": 20, "2 eV": 14, "3 eV": 12, "5 eV": 8.3}, "colour_CIELAB": {"L*": 68, "a*": 6, "b*": 0, "C*": 6}, "sunlight_absorbed_by_an_opaque_piece_percent": 57, "daylight_through_a_10_nm_film_percent": 36, "width_of_hyperbolic_range_eV": 0.0, "absorption_of_a_small_sphere_in_water_um2_per_um3": {"400 to 700 nm": 11, "700 to 1350 nm": 3.2}, "mean_interband_ε2_from_800_to_2500_nm": 10}, "structure": {"cell": {"a": 4.414, "c": 53.722}, "sites": [["Cd", "3a", 0, 0, 0], ["Ga", "3a", 0, 0, 0.1946], ["Ga", "3a", 0, 0, 0.3915], ["Ga", "3a", 0, 0, 0.5962], ["Ga", "3a", 0, 0, 0.7929], ["Bi", "3a", 0, 0, 0.1436], ["Bi", "3a", 0, 0, 0.5453], ["Bi", "3a", 0, 0, 0.742], ["Bi", "3a", 0, 0, 0.9468], ["S", "3a", 0, 0, 0.3483]], "relaxed_in": "r²SCAN+rVV10", "starting_structure": "a calculated one, made by putting other elements into a structure from the Materials Project or the Crystallography Open Database and relaxing it with the learned potential PET-OMat"}, "ground_state": {"method": "r²SCAN+rVV10", "program": "dft", "energy_above_hull_meV_per_atom": 23, "magnetic_order": "none"}, "notes_on_the_results": {"notes": ["In this method it is a semimetal, whose few free carriers depend on how the Fermi level is smeared. Their plasma energy comes out about 0.3 eV (0.4 across c and 0.1 along c), which is too rough to count as a value, and the plasmon gets none either.", "Up to 8 eV, the mean ε₂ of the transitions between bands has local peaks of 20 at 1.6 eV and 20 at 3.5 eV. It is already over 1 at 0.3 eV, the lowest energy that is looked at, so no onset is given.", "The absorption of a small sphere of it in water has no strong, clear peak between 0.5 and 5 eV, but rises to 64 μm² per μm³ by 5 eV. The sphere's plasmon needs ε₁ near −3.5 and a small ε₂.", "From 3.63 eV to 4.00 eV, ε₁ is negative for one polarisation and positive for another. But to count as hyperbolic it has to be larger in size than ε₂ in both, and no such range is 0.05 eV wide. Within that stretch it comes nearest at 3.88 eV, where ε is −2.0 + 15i across c and 2.2 + 18i along c.", "The remaining notes are on the crystal's structure and ground state.", "The ground state's bands, in r²SCAN+rVV10, touch or overlap only slightly, and that functional can close a real gap."]}, "run_times": {"this_property": ["r²SCAN+rVV10 single point with independent-particle optics (10 atoms, 200 k-points, 82 empty bands): 38 min on 4 vCPUs (AMD EPYC)."]}}